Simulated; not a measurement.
{"formula": "Sr2Sn3O8", "space_group": "C2/m", "property": "Seebeck coefficient against doping and temperature", "of": {"carriers": "holes"}, "method": {"name": "Boltzmann equation at a constant relaxation time, on r²SCAN's bands with spin–orbit coupling", "program": "The DFT code and BoltzTraP2 26.3.1", "known_error": "In our only tests with gaps over 1 eV in r²SCAN, on three oxides and TiCoSb, whose gaps reach 2.2 eV, it fell short of all 14 measured coefficients, typically by a third."}, "notes": ["BoltzTraP2 interpolated the bands from 241 k-points that symmetry leaves distinct, and misses further points near the edges by about 1 meV.", "Each mass is that of one parabolic band with as many holes and the same conductivity or Seebeck coefficient.", "The values without an axis are for grains of all orientations side by side. In so low a symmetry the axes are the conductivity's principal ones, which are found anew at each doping and temperature.", "While one sign of carrier conducts, the coefficient depends on how the relaxation time changes with energy, and not on its length. The second set of values has scattering in proportion to the density of states, which in doped crystals missed measurements by more, nearly always falling short, and sometimes had the wrong sign.", "Doping only moves the Fermi level in the static crystal's bands, which is crude at 10²¹ per cm³. Phonon drag and polarons are left out, and whether the crystal can be so doped or so heated isn't calculated.", "The remaining notes are on the crystal's structure and ground state.", "The gap in r²SCAN is typically 20 to 30% too narrow, by our tests."], "caution": "Some of these results are doubtful; see the notes after them.", "values": {"net_doping_per_cm3": [1e+18, 1e+19, 1e+20, 1e+21], "seebeck_coefficient_microvolt_per_K": {"300 K": [753, 554, 356, 163], "600 K": [815, 617, 419, 222], "900 K": [854, 656, 458, 260]}, "seebeck_coefficient_with_scattering_by_density_of_states_microvolt_per_K": {"300 K": [725, 526, 328, 136], "600 K": [789, 591, 392, 196], "900 K": [825, 627, 429, 231]}, "seebeck_coefficient_by_axis_microvolt_per_K": {"best conducting": {"300 K": [739, 541, 343, 147], "600 K": [797, 598, 400, 202], "900 K": [832, 634, 435, 237]}, "second": {"300 K": [756, 557, 360, 172], "600 K": [860, 662, 465, 271], "900 K": [900, 702, 504, 304]}, "third": {"300 K": [850, 652, 452, 230], "600 K": [819, 620, 420, 210], "900 K": [842, 644, 445, 247]}}, "conductivity_over_relaxation_time_1e18_per_ohm_m_s": {"300 K": [0.0055, 0.055, 0.55, 5.2], "600 K": [0.0044, 0.044, 0.44, 4.2], "900 K": [0.0036, 0.036, 0.36, 3.4]}, "conductivity_over_relaxation_time_by_axis_1e18_per_ohm_m_s": {"best conducting": {"300 K": [0.012, 0.12, 1.1, 10], "600 K": [0.0081, 0.081, 0.81, 7.4], "900 K": [0.006, 0.06, 0.59, 5.6]}, "second": {"300 K": [0.0034, 0.034, 0.34, 3.4], "600 K": [0.0032, 0.032, 0.32, 3.3], "900 K": [0.0033, 0.033, 0.33, 3.3]}, "third": {"300 K": [0.0015, 0.015, 0.15, 1.9], "600 K": [0.0019, 0.019, 0.19, 1.8], "900 K": [0.0014, 0.014, 0.14, 1.4]}}, "fermi_level_below_the_valence_band_top_eV": {"300 K": [-0.17, -0.11, -0.05, 0.02], "600 K": [-0.39, -0.27, -0.15, -0.02], "900 K": [-0.63, -0.45, -0.27, -0.08]}, "conductivity_mass_in_electron_masses": {"300 K": [5.1, 5.1, 5.2, 5.4], "600 K": [6.4, 6.4, 6.4, 6.8], "900 K": [7.9, 7.9, 7.9, 8.3]}, "seebeck_mass_in_electron_masses": {"300 K": [7.5, 7.5, 7.4, 6.9], "600 K": [6.0, 6.0, 6.0, 5.8], "900 K": [5.4, 5.4, 5.4, 5.3]}, "highest_power_factor_over_relaxation_time_1e10_W_per_m_K2_s": {"300 K": 14, "600 K": 20, "900 K": 23}, "doping_at_that_power_factor_per_cm3": {"300 K": 9e+20, "600 K": 1e+21, "900 K": 1e+21}, "seebeck_coefficient_at_that_power_factor_microvolt_per_K": {"300 K": 172, "600 K": 222, "900 K": 260}, "gap_of_these_bands_eV": 3.07}, "structure": {"cell": {"a": 11.925, "b": 6.432, "c": 5.405, "beta": 110.43}, "sites": [["Sr", "4i", 0.2804, 0, 0.8384], ["Sn", "2a", 0, 0, 0], ["Sn", "4h", 0, 0.2609, 0.5], ["O", "4i", 0.0965, 0, 0.4083], ["O", "4i", 0.3932, 0, 0.5375], ["O", "8j", 0.1012, 0.2183, 0.8915]], "relaxed_in": "r²SCAN", "starting_structure": "a guess, made by putting other elements into a structure that a learned potential had relaxed, and scaling its cell"}, "ground_state": {"method": "r²SCAN", "program": "dft", "energy_above_hull_meV_per_atom": 20, "magnetic_order": "none"}, "notes_on_the_results": {"notes": ["The holes are so heavy that they may hop rather than move in bands, which the calculation assumes.", "The bands have a gap of 3.07 eV, against a gap of 3.07 eV without spin–orbit coupling.", "Within 0.3 eV of their top, the valence bands have maxima at the zone-boundary point k = (0.5, 0.5, 0) (one valley), at the zone-boundary point k = (1, 0, −0.5) (one valley, 0.05 eV lower), at a point near k = (0.83, 0, −0.11) (2 valleys, 0.16 eV lower), at the zone-boundary point k = (1, 0, 0) (one valley, 0.22 eV lower) and further off at other points. Here k is in the reciprocal axes of the conventional cell. Valleys with a barrier of under 15 meV between them count as one.", "The highest power factor is sought among the dopings of 10¹⁷ to 10²¹ per cm³ that give the coefficient the carriers' own sign, and leave the Fermi level within 0.5 eV of the gap. At 600 and 900 K it is still rising at one of those limits."]}, "run_times": {"this_property": ["r²SCAN+SOC single point with band energies, 3 runs (13 atoms, 48 k-points): from 15 s (bands at 67 k-points) to 34 s (bands at 166 k-points) on 16 vCPUs (AMD EPYC), summing to 65 s.", "BoltzTraP2, band interpolation and Boltzmann transport (13 atoms, 13 bands, 241 irreducible k-points): 9 s on 4 vCPUs (AMD EPYC).", "BoltzTraP2, band interpolation and search for valleys (13 atoms, 13 bands, 241 irreducible k-points): 4 s on 4 vCPUs (AMD EPYC).", "Together these used 18 vCPU-minutes."]}}